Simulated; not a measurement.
{"film": "amorphous In–Ga–Zn oxide (In:Ga:Zn = 1:3:2)", "defect": "one added H", "method": "Plane-wave PAW DFT in VASP 6.6.1, with the potentials In_d, Ga_d_GW, Zn, O and H, at 450 eV, in a periodic amorphous cell of about 72 metal atoms, made self-consistent at the one k-point (¼, ¼, ¼). Each run begins with a rough one in PBEsol, which in a charged cell gives a BRMIX warning, as it starts from neutral atoms. Every run is a single point at a structure that r²SCAN relaxed in our DFT code, in a cell that a learned potential had quenched. A defect's structure is a minimum from a search about one site. It needn't be the lowest there, nor its charge the stable one. The cell has one defect for about 100 O, and a uniform background cancels any charge. Its O are matched to the perfect film's by the least movement, which also names any vacant site, and a distance from the defect is from the nearest of that site and its H. r²SCAN and LAK are meta-GGAs, and HSE06 is a screened hybrid. A quadrupole coupling, as NMR sees it, is C_Q = eQV_zz/h, where V_zz is the largest principal value in size of the electric field gradient at the nucleus, with the atoms at rest and no spin. η is that tensor's asymmetry, from 0 to 1, and near 1 the sign of C_Q means little. Q is 2.85783 for ²H, −25.58 for ¹⁷O, 772 for ¹¹⁵In, 107 for ⁷¹Ga and 122 for ⁶⁷Zn, in mb (Pyykkö, Mol. Phys. 116, 1328, 2018), the last good to 8%. The cores are frozen, so their polarisation is left out. The atoms described are any H, any hydroxyl's O, the nearest metal to any H on metal and, where electrons are trapped, the nearby metal or pair of metals whose spheres gain most s electrons in r²SCAN. Beside an H, those must also match the metals that hold the electrons in our DFT code. If that leaves no O or no metal, the most changed one is added, which is that within 4 Å whose 1s level the defect moves most, up or down. In, Ga and Zn count as bonded to O within 2.65, 2.35 and 2.5 Å, and to H within 2.45, 2.2 and 2.25, and H to O within 1.3.", "film's_making": "The film is modelled by 8 cubic, periodic and stoichiometric cells of 168 atoms, with no surface and no hydrogen of their own. A learned potential cooled each from a melt, at 10 K/ps from 1,900 to 700 K, at no pressure. r²SCAN relaxed the cells to zero pressure, though a cube keeps a shear stress of about 1 GPa, and aged them: it put a vacancy (neutral, and +2) or a proton at each O, or a hydride beside each metal atom, relaxed, undid that and relaxed again, and kept any form that was over 0.04 eV lower with no O–O or metal–metal bond. A wider search can still find lower ones. A sputtered or ALD film isn't made so, and its structure may differ.", "known_errors": "Against PySCF's r²SCAN with all electrons in 11 small molecules, the gradients at In, Ga and Zn were on average 10 to 12% too small with the usual potentials, and 2 to 4% with semicore ones, which free the next s and p shells. With either they were about 4% too small at O, and 3% too large at H. In four cells of amorphous InGaZnO₄, semicore potentials raised In's by 10%, Ga's by 9% and Zn's by 4%. No value here is corrected for that. In five defects' cells with the usual potentials, a cutoff of 600 eV or four k-points moved an element's in r²SCAN by under 1% on average. No larger cell was tried, and no second code has repeated a film.", "lab_check": "Against seven measured couplings of Zn, Ga and O in crystalline oxides and hydroxides, r²SCAN's median miss was 20%, which misses our bar of 15%, LAK's 20% and HSE06's 18%. r²SCAN's were 20 to 26% too small at three Ga, 43% at the one Zn, and up to 17% too large at three O. With semicore potentials, which we tried afterwards, its median miss was 18%. We found none at In or H, or in a film.", "series": "Quadrupole couplings: added H atoms in amorphous In–Ga–Zn oxide (In:Ga:Zn = 1:3:2)", "cell": {"name": "cell 2, site 85", "atoms_with_no_defect": "In12 Ga36 Zn24 O96", "side_Å": 12.81, "film's_density_g/cm³": 5.48}, "charge": "+1", "hydrogen_is": "a hydroxyl", "atoms_within_4_Å_of_the_defect_or_described_below,_by_their_numbers_in_this_cell,_xyz_in_Å": "H 168: 0.00 0.00 0.00; O 78: 0.27 -0.55 -0.75; O 99: -0.56 2.22 -0.52; O 110: 0.04 -1.23 2.02; Zn 69: -1.77 -0.67 1.49; In 10: 0.23 0.97 -2.21; Zn 54: 1.07 -2.21 0.11; Zn 59: 1.75 -0.15 2.01; O 124: 1.83 1.61 1.21; Zn 58: -1.48 -1.58 -1.66; O 85: -2.74 -0.93 -0.24; Ga 39: 0.55 2.85 0.77; O 166: -2.16 1.12 1.89; O 131: -1.94 0.47 -2.46; O 143: -0.72 -3.09 -0.47; O 125: 2.59 -1.65 1.15; O 129: 2.39 1.80 -1.58; Ga 14: -3.48 0.39 -1.29; Ga 29: -2.20 3.05 -0.54; O 115: 1.51 -0.11 -3.55", "nuclei": [{"nucleus": "²H of atom 168", "is": "a hydroxyl's H", "neighbours_(and_how_many_O_each_metal_has)": "nearest O at 0.967 and 2.35 Å; its O has Zn at 2.03 Å (5 O), In at 2.11 Å (6 O), Zn at 2.23 Å (6 O)", "C_Q_MHz": {"r²SCAN": 0.297, "LAK": 0.298, "HSE06": 0.3}, "η": {"r²SCAN": 0.05, "LAK": 0.05, "HSE06": 0.04}}, {"nucleus": "¹⁷O of atom 78", "is": "a hydroxyl's O", "neighbours_(and_how_many_O_each_metal_has)": "Zn at 2.03 Å (5 O), In at 2.11 Å (6 O), Zn at 2.23 Å (6 O); H at 0.967 Å", "from_the_defect_Å": 0.97, "in_the_perfect_film": "Zn at 1.94 Å (4 O), In at 2.05 Å (6 O), Zn at 2.07 Å (6 O), Zn at 2.14 Å (5 O)", "moved_from_there_Å": 0.31, "in_the_perfect_film_in_r²SCAN": {"C_Q_MHz": -2.63, "η": 0.58}, "C_Q_MHz": {"r²SCAN": -6.64, "LAK": -6.99, "HSE06": -6.62}, "η": {"r²SCAN": 0.73, "LAK": 0.63, "HSE06": 0.77}}, {"nucleus": "⁶⁷Zn of atom 69", "is": "the most changed metal within 4 Å", "neighbours": "O at 1.87, 1.97, 1.99 and 2.00 Å; nearest metal Zn at 3.08 Å", "from_the_defect_Å": 2.41, "in_the_perfect_film": "O at 1.94, 1.95, 1.99, 2.14 and 2.41 Å; nearest metal Zn at 2.91 Å", "moved_from_there_Å": 0.64, "in_the_perfect_film_in_r²SCAN": {"C_Q_MHz": 26.6, "η": 0.44}, "C_Q_MHz": {"r²SCAN": 32.2, "LAK": 32.8, "HSE06": 32.5}, "η": {"r²SCAN": 0.4, "LAK": 0.38, "HSE06": 0.42}}], "other_atoms_within_4_Å": {"columns": "the atom (and its neighbours), its distance from the defect in Å, C_Q in MHz in the perfect film in r²SCAN, the same here in r²SCAN, LAK and HSE06, and η here in r²SCAN", "rows": ["O 99 (InGa2) 2.35 5.52 5.33 4.95 5.57 0.29", "O 110 (GaZn3, was GaZn2) 2.36 -4.23 -3.44 -3.34 -3.56 0.79", "In 10 (6 O) 2.42 -300 267 263 278 0.84", "Zn 54 (5 O, was 4 O) 2.46 32.3 27.6 28.3 28.1 0.46", "Zn 59 (4 O) 2.67 -20.3 -20.5 -20.6 -21.3 0.29", "O 124 (InGaZn2) 2.72 -2.80 -2.87 -2.74 -2.93 0.94", "Zn 58 (6 O) 2.73 11.1 12.1 12.5 12.3 0.79", "O 85 (GaZn3) 2.90 -2.84 -3.08 -2.96 -3.19 0.31", "Ga 39 (4 O) 3.00 -13.2 11.8 12.0 -12.3 0.99", "O 166 (Ga2Zn) 3.08 5.03 4.73 4.43 4.88 0.14", "O 131 (InGaZn2) 3.17 -3.72 -3.84 -3.72 -3.98 0.86", "O 143 (InGaZn2) 3.21 -3.15 -2.82 -2.65 -2.95 0.58", "O 125 (GaZn2) 3.28 4.44 4.19 3.96 4.29 0.59", "O 129 (In2GaZn) 3.38 -2.48 -2.56 -2.36 -2.73 0.84", "Ga 14 (4 O) 3.73 -10.5 12.6 12.7 12.9 0.86", "Ga 29 (4 O) 3.80 -6.7 5.9 5.8 5.9 0.54", "O 115 (InGaZn) 3.86 5.21 5.40 4.94 5.62 0.54"]}, "run_times": ["r²SCAN ground state, with core levels and field gradients, in VASP, 2 runs (168 to 169 atoms): 660 to 1,004 s each on 16 vCPUs (AMD EPYC, Intel Xeon).", "LAK ground state, with core levels and field gradients, in VASP (169 atoms): 600 s on 16 vCPUs (AMD EPYC).", "HSE06 ground state, with core levels and field gradients, in VASP (169 atoms): 3,232 s on 16 vCPUs (Intel Xeon)."]}